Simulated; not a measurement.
{"title": "Selective deposition: RuO₄ [ruthenium tetroxide] on a layer of the inhibitor SiMe₂(NMe₂)₂ [bis(dimethylamino)dimethylsilane] on methylated amorphous SiO₂ (a model of SiOCH), with 2.8 Si–CH₃ and 1.4 OH per nm²", "layer": {"each_molecule_binds_by": "SiMe₂(NMe₂)₂ + H* → SiC₄H₁₂N* + C₂H₇N", "molecules_in_the_full_cell": 1, "molecules_per_nm2": 0.7, "note": "The layer is taken as given here, whether or not it would form and last at a process's temperature."}, "notation": "A star marks what is bound to the surface, and an inhibitor's group is written as its formula in square brackets.", "series": [{"series": "Selective deposition: RuO₄ [ruthenium tetroxide] on a layer of SiMe₂(NMe₂)₂ [bis(dimethylamino)dimethylsilane] on each surface", "what_changes": "the surface"}, {"series": "Selective deposition: each precursor on a layer of SiMe₂(NMe₂)₂ [bis(dimethylamino)dimethylsilane] on methylated amorphous SiO₂ (a model of SiOCH), with 2.8 Si–CH₃ and 1.4 OH per nm²", "what_changes": "the precursor"}, {"series": "Selective deposition: RuO₄ [ruthenium tetroxide] on a layer of each inhibitor on methylated amorphous SiO₂ (a model of SiOCH), with 2.8 Si–CH₃ and 1.4 OH per nm²", "what_changes": "the inhibitor"}], "method": {"slab": "The slab was cut from a glass that the learned potential PET-MAD-S 1.6 quenched from the melt, and that r²SCAN+rVV10 relaxed to zero stress. Its lower part is held, and the cut bonds there are capped with H or OH. That potential chose which silanols to condense, and CH₃ then took the place of four of the six OH that were left. One OH lies in the open, and the other is sheltered, on a Si that also bears a CH₃. r²SCAN+rVV10 relaxed that, and found none of a learned potential's annealed forms lower. Learned potentials proposed the layer's packing. For this record DFT relaxed all but the 34 held atoms of the slab's 126 (Si₃₀C₈H₃₁NO₅₆), in a periodic cell of 12.05 by 12.04 Å at 91° (1.45 nm²) that is 27.5 Å high.", "dft": "Plane-wave PAW DFT, with a cutoff of 540 eV (around which the plane waves fade out), the Γ point alone, Gaussian smearing of 0.01 eV and a dipole correction. Each gas is one molecule in a box, at the same cutoff. Structures were converged on r²SCAN+rVV10's own forces, to 0.05 eV/Å, or at worst 0.1, unless a doubt says otherwise, by our optimiser, in which a learned potential only chooses the next point. Each energy is then a single point with a search for lower electronic states, magnetic ones included. The values in HSE06-D3(BJ), optB88-vdW and rev-vdW-DF2 are such single points on r²SCAN+rVV10's structures, and not those methods' own minima or saddles.", "search": "The structures were proposed by the potential PET-MAD (PET-MAD-S 1.6, learned from r²SCAN without spin), with D3(BJ) added. For binding, the whole precursor was dropped on the layer from up to 32 starts, and the lowest were briefly annealed with the layer. A reaction's own start counts as bound too, unless the potential's way in to it has a hump that would hinder it. A lower start behind such a hump is noted, or listed as a reaction if it binds by over 1.8 eV. Each search's energies count from the lowest, in DFT, of a few forms of the layer alone, among them any lower one that it had itself made. These reactions were searched, unless a note says otherwise: the sort that is fastest on the clean face and up to two others, at the roomiest places that the layer leaves, and the likeliest of a few sorts of attack on the inhibitor. For each, the precursor was lowered into the layer from up to 32 starts, held with its bonds half made, and annealed. The lowest structures were climbed to saddles, or scanned along those bonds. Where the top was low, the precursor was also drawn back out by stages, to look for a higher point on its way in. DFT then converged the best path's top and its products, but didn't follow the path between them. A saddle has a negative curvature in DFT along the reacting bonds, and may have soft unstable motions besides. Where none was reached, the top is a structure that springs held, without the springs' energy, which can lie above or below the true saddle. Where the way in has a top too, the values are for the one whose free energy at 500 K is estimated to be higher, and each rate takes whichever is higher by its own method and temperature. A second learned potential also annealed some of the best structures, and its structure is used where DFT found that clearly lower. A lower pose or path, or another reaction altogether, may exist.", "states": "All of these are r²SCAN+rVV10's, unless a key names another method. An atom's number is its place in the cell, and a bonded neighbour is any atom within about 1.3 times the sum of the covalent radii, which at a saddle can be a mere contact. Energies count from the surface before the step, with any arriving gas far away. Atoms' moments are Hirshfeld's. A slab's gap and edges are those of the whole thin slab at its k-points, surface states and underside included, so they aren't the material's own. The dipole is the whole cell's, and is positive where its positive end is on top. The room above a site is the mean distance to the inhibitors' nearest heavy atom from points 1.5, 3 and 4.5 Å above it, each counted up to 6 Å. Positions are those of the precursor and the atoms that hold it, with the vacuum along +z.", "rates": "Rates are by transition-state theory, from each named method's energies on r²SCAN+rVV10's structures, with a value for each temperature. The spread is the range of the methods' logarithms. rev-vdW-DF2 and optB88-vdW are close kin, so their agreement shows little. Gases are ideal, with their translation, rigid rotation, symmetry number and spin. Calculated vibrations are r²SCAN+rVV10's harmonic ones, of the whole molecule and of the surface's light atoms that it engages. A small imaginary one counts as real, and any under 50 cm⁻¹ is raised to that. Vibrations from the clean face are r²SCAN+rVV10's harmonic ones for the same sort of state without the inhibitor, so they leave out any entropy that crowding takes. Estimated vibrations come from a rule of ours, which turns a gas's rigid motions into soft vibrations and is fitted to calculated ones, so their prefactors are only typical ones. On 919 calculated states, most of them outside that fit, it misses the free energy's thermal part by 12% on average (about 13-fold in a rate at 280 °C), and by far more with bulky ligands, so it's shifted to match a like calculated state where there is one. Every site is taken to cover 0.2 nm², to match the calculated one, to ignore its neighbours and to trap each molecule that strikes it while it's empty. Desorption follows from that by detailed balance. “At once” marks a constant over kT/h, about 10¹³ s⁻¹, where this theory fails and no spread is given. A reaction's rate is how fast an unreacted site is converted for good, if that were its only reaction. A product can fall back until its by-product leaves, or until a further step uses it up, which is assumed to take a second. Only the time that a site spends unreacted is counted, so a rate can exceed that step's. The rate includes the wait for a molecule, so it can't exceed the collisions, and methods that all reach that limit may still differ on the barrier. Tunnelling, other conformers and a weakly bound molecule's free gliding are left out, so the spread isn't the whole error. These are single steps on an ideal face, and not rates of growth."}, "known_errors": ["This method's transition states missed our check against measurements: r²SCAN+rVV10 put 18 of 19, mostly of small molecules on silicon and metals, lower against the gas than experiments do, and was off by 0.38 eV on average (76% of their mean size, or 3.7 decades in a rate at 250 °C), and rev-vdW-DF2 by 0.30 eV (59%). A second check judged r²SCAN+rVV10's mean errors by pass marks that we fixed beforehand. Its measurements are mostly of small molecules, and its desorptions mostly of weakly bound ones, near 200 K. The 55 free-energy barriers to desorption from metals were 22% off, mostly too high, which passes, but is no better than guessing one value for all (rev-vdW-DF2 was 30% off, mostly too low, and misses). Without Au and Ag r²SCAN+rVV10's error is 32%, which would miss. The 31 on bare oxides and graphite were 18% off, which passes (rev-vdW-DF2 was 29% off, and misses). The 20 prefactors of desorption were 1.5 decades off, mostly too high, which only just passes, but is no better than guessing one value for all. The 16 free-energy barriers to a first reaction on metals were 26% off, mostly too low, which misses (rev-vdW-DF2 was 26% off, mostly too low, and misses). The 14 free-energy barriers to a layer's decomposition on metals were 51% off, mostly too high, which misses, and is no better than guessing one value for all (rev-vdW-DF2 was 50% off, and misses). The worst was four times too high, in a perfect layer that left its fragments no free site, and 3 more layers gave no value. The 10 chances that a precursor reacts at a collision were 4.2 decades off, too high in 8, which misses, and is no better than guessing one value for all (rev-vdW-DF2 was 4.0 decades off, too high in 8, and misses). About half of those references are our estimates from the dose that saturates a face, whereas the calculation is for its best site. The 12 chances that H₂ or CH₄ reacts at a collision with a metal were 1.6 decades off, too high in 12, which passes (rev-vdW-DF2 was 1.0 decades off, too high in 10, and passes). The 43 full layers' densities were 27% off, which misses. On metals the outcome was right for 42 of 43 molecules that react on heating, and 18 of 27 that leave whole, which misses. Another 5 of its slowest cases hadn't ended. No rate was checked for a precursor of Mo, Ru or Hf, on a native oxide, or for any precursor on a layer.", "The layer is one packing in a small periodic cell, on an ideal slab, and a missing molecule repeats in every cell. A real layer has a range of gaps, and boundaries and dirt, and can spread aside to make room. A co-reactant can also change it, as by hydrolysing a silane's remaining ligands. So these numbers don't say whether a real film grows. No barrier in a layer has been checked against a measurement.", "Forty cases on layers were searched again, from another seed and with twice the effort. In r²SCAN+rVV10, 76 bound states moved by 0.06 eV on average (5% of the binding), and three were lower by 0.2 to 0.9 eV. 126 reactions' tops moved by 0.15 eV (13% of their mean distance from the gas's level): 12 were lower by 0.2 to 1.3 eV, and 14 higher by 0.2 to 1.0. So the fastest rate at 250 °C moved over a hundredfold on 17 of 75 faces. Both searches share their potentials and their rules for sites, and can miss the same path.", "Outside the rates, energies are electronic ones, extrapolated to no smearing, with no zero-point, thermal or entropy terms and no spin–orbit coupling. They hold for this slab and coverage, and the slab's size wasn't varied for this case.", "These are calculated steps on ideal slabs, and no forecast of whether or where a film grows, even where the methods agree. A rule that we built on such steps called 22 of 50 published cases of selective deposition rightly (44%), where always saying “no selectivity” gets 25.", "The SiOCH slab may not be in its lowest form. "], "doubts": ["This is one patch of 1.5 nm² of one glass, whose sites differ from each other and from other patches'. It has strained small rings, and hollows about 5 Å deep. Its methyls are all on top, where a real low-k film also has them inside, and often pores."], "on_the_full_layer": {"the_layer_alone": {"room_above_the_roomiest_site_Å": 6.0, "gap_eV": {"r²SCAN+rVV10": 3.83, "HSE06-D3(BJ)": 4.71}, "band_edges_from_the_vacuum_eV": {"r²SCAN+rVV10": {"highest_filled": -5.03, "lowest_empty": -1.2}, "HSE06-D3(BJ)": {"highest_filled": -5.71, "lowest_empty": -1.0}}, "dipole_e_Å": 0.03}, "binding": {"value": {"quantity": "adsorption energy of the whole precursor, which is negative where it binds", "eV": {"r²SCAN+rVV10": -0.56, "HSE06-D3(BJ)": -0.48, "optB88-vdW": -0.61, "rev-vdW-DF2": -0.4}, "agreement": "The slab's 4 methods with dispersion agree on the sign, and span 0.21 eV, or 37% of r²SCAN+rVV10's value."}, "held_by": "no bond or hydrogen bond, going by distances", "shortest_distances_Å": {"its O to the face's Si": 3.11}, "height_of_its_Ru_above_the_undisturbed_layer's_highest_heavy_atom_Å": -2.0, "bader_charge_of_the_bound_molecule_e": -0.19}, "reactions": [{"sort": "addition of the face's C–H to two of its oxo ligands", "equation": "C–H* + RuO₄ → C–(RuO₄·H)*", "outcome": "DFT converged a saddle, which in the learned potential leads from the whole precursor to the products. On the way in between the inhibitors, the potential found no hump that lay above both its own top of the reaction and a level 1.1 eV under the gas.", "values": [{"quantity": "energy of the saddle, from the layer and the gas apart", "eV": {"r²SCAN+rVV10": 0.84, "HSE06-D3(BJ)": 0.74, "optB88-vdW": 0.77, "rev-vdW-DF2": 0.89}, "agreement": "The slab's 4 methods with dispersion agree on the sign, and span 0.15 eV, or 18% of r²SCAN+rVV10's value."}, {"quantity": "barrier, from the bound precursor to the saddle", "eV": {"r²SCAN+rVV10": 1.4, "HSE06-D3(BJ)": 1.22, "optB88-vdW": 1.38, "rev-vdW-DF2": 1.29}, "agreement": "The slab's 4 methods with dispersion span 0.18 eV, or 13% of r²SCAN+rVV10's value."}, {"quantity": "that top less the same reaction's on the clean face, each from its own reactants apart, in its own cell and at its own best site, which needn't be the same one", "eV": {"r²SCAN+rVV10": 0.06, "HSE06-D3(BJ)": 0.14, "optB88-vdW": 0.09, "rev-vdW-DF2": 0.06}, "agreement": "The slab's 4 methods with dispersion agree on the sign, and span 0.08 eV, about a value near zero."}, {"quantity": "reaction energy with all the products on the surface, from the layer and the gas apart", "eV": {"r²SCAN+rVV10": -0.88, "HSE06-D3(BJ)": -1.69, "optB88-vdW": -0.78, "rev-vdW-DF2": -0.65}, "agreement": "The slab's 4 methods with dispersion agree on the sign, and span 1.04 eV, or 118% of r²SCAN+rVV10's value."}], "states": [{"state": "the reaction's top", "energy_eV": 0.84, "lengths_Å": {"H101–O130": 1.16, "O128–C98": 2.21, "C98–H101": 1.42}, "height_of_its_Ru_above_the_undisturbed_layer's_highest_heavy_atom_Å": -0.3, "bonded_neighbours_Å": {"C98": "H100 1.08, H99 1.09, Si69 1.86", "H101": "O130 1.16", "O128": "Ru127 1.73", "O130": "H101 1.16, Ru127 1.78"}, "bader_charges_e": {"C98": -0.84, "H101": 0.42, "O128": -0.62, "O130": -0.79}, "gap_eV": {"r²SCAN+rVV10": 0.09, "HSE06-D3(BJ)": 1.12}, "dipole_e_Å": -0.32}, {"state": "the products on the surface", "energy_eV": -0.88, "lengths_Å": {"H101–O130": 0.97, "O128–C98": 1.44, "C98–H101": 2.55}, "height_of_its_Ru_above_the_undisturbed_layer's_highest_heavy_atom_Å": -0.5, "bonded_neighbours_Å": {"C98": "H100 1.09, H99 1.10, O128 1.44, Si69 1.87", "H101": "O130 0.97", "O128": "C98 1.44, Ru127 1.88", "O130": "H101 0.97, Ru127 1.88"}, "bader_charges_e": {"C98": -0.26, "H101": 0.59, "O128": -0.94, "O130": -0.98}, "gap_eV": {"r²SCAN+rVV10": 0.64, "HSE06-D3(BJ)": 1.6}, "dipole_e_Å": -0.48}]}, {"sort": "an attack at a C–H bond of the inhibitor's, whose carbon is bonded to N", "equation": "[C₄H₁₁NSi]H* + RuO₄ → [C₄H₁₁NSi]ORuO₂(OH)*", "outcome": "DFT converged a saddle, which in the learned potential leads from the whole precursor to the products. On the way in between the inhibitors, the potential found no hump that lay above both its own top of the reaction and a level 1.1 eV under the gas.", "values": [{"quantity": "energy of the saddle, from the layer and the gas apart", "eV": {"r²SCAN+rVV10": -0.18, "HSE06-D3(BJ)": -0.25, "optB88-vdW": -0.28, "rev-vdW-DF2": -0.14}, "agreement": "The slab's 4 methods with dispersion agree on the sign, and span 0.14 eV, or 78% of r²SCAN+rVV10's value."}, {"quantity": "barrier, from the bound precursor to the saddle", "eV": {"r²SCAN+rVV10": 0.38, "HSE06-D3(BJ)": 0.23, "optB88-vdW": 0.33, "rev-vdW-DF2": 0.27}, "agreement": "The slab's 4 methods with dispersion span 0.15 eV, or 39% of r²SCAN+rVV10's value."}, {"quantity": "reaction energy with all the products on the surface, from the layer and the gas apart", "eV": {"r²SCAN+rVV10": -1.5, "HSE06-D3(BJ)": -2.29, "optB88-vdW": -1.32, "rev-vdW-DF2": -1.2}, "agreement": "The slab's 4 methods with dispersion agree on the sign, and span 1.09 eV, or 73% of r²SCAN+rVV10's value."}], "notes": ["In HSE06-D3(BJ) the atoms' moments differ much from r²SCAN+rVV10's in the reaction's top."], "states": [{"state": "the reaction's top", "energy_eV": -0.18, "lengths_Å": {"H123–O128": 1.27, "C118–O129": 2.93, "C118–H123": 1.33}, "height_of_its_Ru_above_the_undisturbed_layer's_highest_heavy_atom_Å": -1.3, "bonded_neighbours_Å": {"C118": "H122 1.09, H121 1.09, H123 1.33, N119 1.38", "H123": "C118 1.33", "O128": "Ru127 1.77", "O129": "Ru127 1.73"}, "bader_charges_e": {"C118": 0.38, "H123": 0.32, "O128": -0.77, "O129": -0.71}, "gap_eV": {"r²SCAN+rVV10": 1.02, "HSE06-D3(BJ)": 2.02}, "dipole_e_Å": -0.03}, {"state": "the products on the surface", "energy_eV": -1.5, "lengths_Å": {"H123–O128": 0.99, "C118–O129": 1.43, "C118–H123": 2.31}, "height_of_its_Ru_above_the_undisturbed_layer's_highest_heavy_atom_Å": -1.0, "bonded_neighbours_Å": {"C118": "H121 1.09, H122 1.10, O129 1.43, N119 1.44", "H123": "O128 0.99", "O128": "H123 0.99, Ru127 1.87", "O129": "C118 1.43, Ru127 1.89"}, "bader_charges_e": {"C118": 0.86, "H123": 0.59, "O128": -0.98, "O129": -0.95}, "gap_eV": {"r²SCAN+rVV10": 1.16, "HSE06-D3(BJ)": 2.39}, "dipole_e_Å": -0.2}], "positions_Å": {"the reaction's top": "C118 14.27 1.71 15.79; N119 13.82 0.68 16.59; H121 13.53 2.11 15.09; H122 15.26 1.55 15.35; H123 14.45 2.75 16.61; Ru127 15.64 4.83 17.11; O128 14.46 3.59 17.55; O129 16.03 4.04 15.62; O130 14.88 6.31 16.79; O131 16.98 4.81 18.13"}}], "not_searched": ["The clean face's reaction O–H* + RuO₄ → O–RuO₃(OH)* wasn't searched here."], "rates": {"celsius": [150, 250, 350], "gas_pressure_Pa": 10, "log10_collisions_with_a_site_per_second": [4.3, 4.3, 4.2], "the_whole_molecule": {"vibrations": "estimated", "entropy_of_adsorption_J_per_mol_K_at_250_C_and_1_bar": -141, "desorption": {"log10_prefactor_per_second_at_250_C": 15.4, "arrhenius_activation_energy_eV_at_250_C": {"r²SCAN+rVV10": 0.45, "rev-vdW-DF2": 0.29, "optB88-vdW": 0.5, "HSE06-D3(BJ)": 0.37}, "log10_rate_constant_per_second": {"r²SCAN+rVV10": [10.0, 11.1, 11.8], "rev-vdW-DF2": [11.9, 12.6, 13.0], "optB88-vdW": [9.4, 10.6, 11.4], "HSE06-D3(BJ)": [11.0, 11.8, 12.4], "spread": [2.5, 2.0, 1.6]}}, "log10_share_of_sites_taken_if_it_did_not_react": {"r²SCAN+rVV10": [-5.7, -6.8, -7.6], "rev-vdW-DF2": [-7.6, -8.3, -8.8], "optB88-vdW": [-5.1, -6.3, -7.1], "HSE06-D3(BJ)": [-6.7, -7.6, -8.2], "spread": [2.5, 2.0, 1.7]}}, "reactions": [{"equation": "C–H* + RuO₄ → C–(RuO₄·H)*", "vibrations": "from the clean face and estimated", "over_its_transition_state_from_the_bound_molecule": {"log10_prefactor_per_second_at_250_C": 11.4, "log10_rate_constant_per_second": {"r²SCAN+rVV10": [-3.9, -0.9, 1.1], "rev-vdW-DF2": [-2.6, 0.1, 1.9], "optB88-vdW": [-3.6, -0.8, 1.2], "HSE06-D3(BJ)": [-1.8, 0.8, 2.5], "spread": [2.1, 1.7, 1.4]}}, "log10_rate_per_site_per_second_if_it_were_the_only_reaction": {"r²SCAN+rVV10": [-9.6, -7.8, -6.9], "rev-vdW-DF2": [-10.2, -8.4, -8.6], "optB88-vdW": [-8.8, -7.2, -7.5], "HSE06-D3(BJ)": [-8.4, -6.8, -5.7], "spread": [1.8, 1.6, 2.9]}}, {"equation": "[C₄H₁₁NSi]H* + RuO₄ → [C₄H₁₁NSi]ORuO₂(OH)*, where the inhibitor's group is in square brackets", "note": "By r²SCAN+rVV10 at 250 °C its product mostly falls back, so its rate rests on the assumed further step, and would be higher if that is quicker.", "vibrations": "calculated and estimated", "over_its_transition_state_from_the_bound_molecule": {"log10_prefactor_per_second_at_250_C": 12.5, "arrhenius_activation_energy_eV_at_250_C": {"r²SCAN+rVV10": 0.25, "rev-vdW-DF2": 0.14, "optB88-vdW": 0.2, "HSE06-D3(BJ)": 0.1}, "log10_rate_constant_per_second": {"r²SCAN+rVV10": [9.5, 10.1, 10.4], "rev-vdW-DF2": [10.9, 11.2, 11.4], "optB88-vdW": [10.1, 10.5, 10.8], "HSE06-D3(BJ)": [11.3, 11.5, 11.7], "spread": [1.8, 1.4, 1.3]}}, "log10_reverse_rate_constant_per_second": {"r²SCAN+rVV10": [0.1, 2.8, 4.6], "rev-vdW-DF2": [3.2, 5.3, 6.7], "optB88-vdW": [3.4, 5.4, 6.8], "HSE06-D3(BJ)": [-8.4, -4.1, -1.2], "spread": [11.8, 9.5, 8.0]}, "log10_rate_of_first_reaching_its_product_per_site_per_second": {"r²SCAN+rVV10": [3.6, 3.2, 2.9], "rev-vdW-DF2": [3.2, 2.8, 2.6], "optB88-vdW": [4.2, 3.9, 3.6], "HSE06-D3(BJ)": [4.1, 3.8, 3.4], "spread": [1.0, 1.1, 1.0]}, "log10_rate_per_site_per_second_if_it_were_the_only_reaction": {"r²SCAN+rVV10": [3.3, 0.4, -1.7], "rev-vdW-DF2": [0.0, -2.5, -4.1], "optB88-vdW": [1.5, -1.2, -3.1], "HSE06-D3(BJ)": [4.1, 3.8, 3.4], "spread": [4.1, 6.3, 7.5]}}]}}, "run_times": ["annealing of the layer with the learned potential PET-MAD and D3(BJ) (126 atoms): 526 s on 16 vCPUs (AMD EPYC).", "search for the precursor's poses on the layer with the learned potential PET-MAD and D3(BJ) (131 atoms): 567 s on 16 vCPUs (AMD EPYC).", "search for the precursor's reaction in the layer with the learned potential PET-MAD and D3(BJ), 2 runs (131 atoms): 1,274 to 2,030 s each on 16 vCPUs (AMD EPYC, Intel Xeon).", "r²SCAN+rVV10 relaxation of a molecule in the DFT code, with the learned potential PET-MAD choosing the steps (5 atoms): 27 s on 8 vCPUs (AMD EPYC).", "r²SCAN+rVV10 single point of a molecule in the DFT code, with a search for lower electronic states (5 atoms): 35 s on 8 vCPUs (AMD EPYC).", "r²SCAN+rVV10 relaxation, with the learned potential PET-MAD choosing the steps, 10 runs (126 to 131 atoms): 32 to 274 s each on 16 vCPUs (AMD EPYC).", "anneals by molecular dynamics, and relaxations with a learned potential, and not DFT, 4 runs (131 atoms): 52 to 143 s each on one shared H100.", "r²SCAN+rVV10 single point, with a search for lower electronic states, 6 runs (126 to 131 atoms): 73 to 419 s each on 16 vCPUs (AMD EPYC).", "r²SCAN+rVV10 search for a saddle in the DFT code, with the learned potential PET-MAD choosing the steps, 2 runs (131 atoms): 179 to 209 s each on 16 vCPUs (AMD EPYC).", "rev-vdW-DF2 single point, with a search for lower electronic states (126 atoms): 60 s on 16 vCPUs (AMD EPYC).", "optB88-vdW single point, with a search for lower electronic states (126 atoms): 51 s on 16 vCPUs (AMD EPYC).", "HSE06-D3(BJ) single point, with a search for lower electronic states (126 atoms): 17 s on one H200.", "rev-vdW-DF2 single point of a molecule in the DFT code, with a search for lower electronic states (5 atoms): 14 s on 8 vCPUs (AMD EPYC).", "optB88-vdW single point of a molecule in the DFT code, with a search for lower electronic states (5 atoms): 13 s on 8 vCPUs (AMD EPYC).", "HSE06-D3(BJ) single point of a molecule in the DFT code, with a search for lower electronic states (5 atoms): 16 s on 8 vCPUs (AMD EPYC).", "rev-vdW-DF2 single points on 5 structures in the DFT code, with a search for lower electronic states (131 atoms): 699 s on 16 vCPUs (AMD EPYC).", "optB88-vdW single points on 5 structures in the DFT code, with a search for lower electronic states (131 atoms): 656 s on 16 vCPUs (AMD EPYC).", "HSE06-D3(BJ) single points on 5 structures in the DFT code, with a search for lower electronic states (131 atoms): 118 s on one H200.", "r²SCAN+rVV10 force constants by finite differences in the DFT code, 2 runs (126 to 131 atoms): 365 to 495 s each on 16 vCPUs (AMD EPYC).", "r²SCAN+rVV10 force constants by finite differences in the DFT code (5 atoms): 96 s on 8 vCPUs (AMD EPYC)."]}